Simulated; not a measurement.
{"formula": "LiNpSeS", "space_group": "R3m", "property": "electric field gradients and quadrupole couplings", "method": {"name": "r²SCAN", "program": "dft", "known_error": "In our tests on 74 crystals, none a known magnet or with a U, 83 quadrupole couplings lay typically 10% from the measured ones, but small ones can be far off, and in four salts with nearly degenerate d orbitals Fe's Mössbauer splittings were mostly 1.6 to 3 times too large."}, "notes": ["The gradients are for atoms at rest. Vzz is the tensor's principal value of largest size. A coupling is the size of eQVzz/h, for the isotope's tabulated quadrupole moment Q (Stone, IAEA, INDC(NDS)-0833, 2021).", "Spin–orbit coupling is left out, which can move the gradients at and beside Np. In our tests it moved some heavy elements' by next to nothing, and Bi's in Bi₂Se₃ by over half.", "The gradients are those of the magnetic state, whose order, uneven filling of the orbitals or slight distortion can give a site a gradient or an asymmetry that the structure's symmetry forbids. Where it makes a site's atoms differ, the largest is given. An NQR line leaves out the hyperfine field of that order, which would split it.", "The remaining notes are on the crystal's structure and ground state.", "A partly filled 5f shell has several states in r²SCAN, and a calculation can end in one that is up to 0.1 eV per atom above the lowest, with another gap and another ranking of the magnetic orders.", "The ground state's moments on neptunium are the spins alone, without the orbital moments that spin–orbit coupling brings. The real moments on neptunium, and their order, may be quite different, or they may vanish.", "r²SCAN puts the filled 5f levels of neptunium too high and the empty ones too low, so the real gap may be much wider than r²SCAN's.", "r²SCAN can choose the wrong magnetic order, or give one to a crystal that really has none."], "caution": "The crystal's structure or ground state is in some doubt; see the notes after the results.", "values": {"sites": {"Li": {"Vzz_1e21_V_per_m2": 0.025, "asymmetry": 0.18, "Vzz_axis": "at 55° to its shortest bond (to Se)", "isotope": "7Li", "quadrupole_coupling_size_MHz": 0.024, "highest_NQR_line_MHz": 0.012}, "Np": {"Vzz_1e21_V_per_m2": null}, "Se": {"Vzz_1e21_V_per_m2": -0.66, "asymmetry": 0.02}, "S": {"Vzz_1e21_V_per_m2": -0.75, "asymmetry": 0.21, "isotope": "33S", "quadrupole_coupling_size_MHz": 1.26, "highest_NQR_line_MHz": 0.635}}}, "structure": {"cell": {"a": 4.111, "c": 19.055}, "sites": [["Li", "3a", 0, 0, 0], ["Np", "3a", 0, 0, 0.497], ["Se", "3a", 0, 0, 0.2554], ["S", "3a", 0, 0, 0.7516]], "relaxed_in": "r²SCAN", "starting_structure": "a calculated one from the Alexandria database"}, "ground_state": {"method": "r²SCAN", "program": "dft", "energy_above_hull_meV_per_atom": 32, "magnetic_order": "ferromagnetic"}, "notes_on_the_results": {"notes": ["In 10²¹ V/m², Vzz comes out as +8.99 (asymmetry 0.40) at Np. That isn't given as a value, since the f shell may be partly filled, and this calculation can't be relied on for which of its orbitals are filled.", "The remaining notes are on the crystal's structure and ground state.", "A distortion to a lower symmetry strains the crystal by up to 0.3% and shifts atoms by up to 0.01 Å, which is averaged out in the structure that is given."]}, "run_times": {"this_property": ["r²SCAN single point with electric field gradients (4 atoms, 405 k-points, spin-polarised): 3.0 min on 4 vCPUs (Intel Xeon)."]}}